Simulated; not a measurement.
{"film": "amorphous InGaZnO₄ (cooled at 270 K/ps)", "defect": "an oxygen vacancy", "method": "Plane-wave PAW DFT in VASP 6.6.1, with the potentials In_d, Ga_d_GW, Zn, O and H, at 450 eV, in a periodic amorphous cell of about 72 metal atoms, made self-consistent at the one k-point (¼, ¼, ¼). Each run begins with a rough one in PBEsol, which in a charged cell gives a BRMIX warning, as it starts from neutral atoms. Every run is a single point at a structure that r²SCAN relaxed in our DFT code, in a cell that a learned potential had quenched. A defect's structure is a minimum from a search about one site. It needn't be the lowest there, nor its charge the stable one. The cell has one defect for about 100 O, and a uniform background cancels any charge. Its O are matched to the perfect film's by the least movement, which also names any vacant site, and a distance from the defect is from the nearest of that site and its H. The O K edge is the absorption of X-rays by one O's 1s electron, in the dipole approximation, as the mean of three polarisations. The cell is made self-consistent, without spin, with a whole 1s electron or half of one taken from that O and from the cell, in the meta-GGA r²SCAN or LAK. With that density held, the empty levels are found at four special k-points. A line's energy is its level, plus the cost in total energy of the whole hole in the same functional, plus one constant for each method, which puts crystalline ZnO's highest peak at 537.6 eV, the median of seven published spectra, which span 1.1 eV. Lines are Gaussians, 1 eV wide at half height, and there are no vibrations or excitations of a second electron. Everything is for 528 to 548 eV. The edge is where the cross-section first reaches 0.25 Mb, the mean energy is weighted by it, and a peak is a maximum that stands out by 3% of the highest. An initial-state shift is the depth of r²SCAN's 1s level with no hole, less the mean in the perfect cell. For that, the levels of the half of the atoms that lie furthest from the defect are aligned with the perfect cell's. The O is the hydroxyl's, or at a vacancy the one within 4 Å whose level the vacancy changes most, up or down. It's compared with the O at the same site of the perfect film. A film's spectrum would be the mean over all its O. In, Ga and Zn count as bonded to O within 2.65, 2.35 and 2.5 Å, and to H within 2.45, 2.2 and 2.25, and H to O within 1.3.", "film's_making": "The film is modelled by 8 cubic, periodic and stoichiometric cells of 168 atoms, with no surface and no hydrogen of their own. A learned potential cooled each from a melt, at 270 K/ps from 1,900 to 700 K, at no pressure. r²SCAN relaxed the cells to zero pressure, though a cube keeps a shear stress of about 1 GPa, and aged them: it put a vacancy (neutral, and +2) or a proton at each O, or a hydride beside each metal atom, relaxed, undid that and relaxed again, and kept any form that was over 0.04 eV lower with no O–O or metal–metal bond. A wider search can still find lower ones. A sputtered or ALD film isn't made so, and its structure may differ.", "known_errors": "At three sites in r²SCAN with a whole hole, a 3×3×3 mesh in place of the four k-points changed the cross-section by 1% on average, and moved the edge and peaks by at most 0.1 eV, though a faint peak can come or go. No larger cell was tried, and no second code has repeated a spectrum.", "lab_check": "Six measured peaks of crystalline β-Ga₂O₃, In₂O₃ and Mg(OH)₂ were compared with our nearest ones. On the scale that we had fixed beforehand, from the highest peaks of ZnO and MgO, r²SCAN's with a whole hole were 1.0 eV off on average, or 30% of the peaks' spacing, which misses our bar of 15%. That matched different peaks of MgO, so after seeing the spectra we set the scale here on ZnO alone. On it the miss is 0.5 eV (15%) with a whole hole in either functional, which is no fresh test. Half a hole does as well on the oxides, but gives no separate first peak in the hydroxide. The heights weren't checked, and we found no measured spectrum of a film like these or of a defect.", "series": "O K edges: oxygen vacancies in amorphous InGaZnO₄ (cooled at 270 K/ps)", "cell": {"name": "cell 7, site 137", "atoms_with_no_defect": "In24 Ga24 Zn24 O96", "side_Å": 12.9, "film's_density_g/cm³": 5.75}, "charge": "0", "metals_about_the_vacant_site_in_the_perfect_film": "In2Zn2", "atoms_within_4_Å_of_the_defect_or_described_below,_by_their_numbers_in_this_cell,_xyz_in_Å": "the vacant site: 0.00 0.00 0.00; In 18: -0.29 -0.38 1.32; Zn 54: 0.14 -1.31 -1.47; Zn 65: -1.61 1.18 -0.35; O 81: 1.88 -0.66 1.94; O 84: -0.57 2.77 0.59; O 154: -1.41 -2.23 1.24; O 107: 1.02 -2.85 -0.64; O 135: 3.03 -0.38 -0.79; O 102: -2.50 0.45 1.89; O 117: 1.09 -0.55 -2.94; O 72: -1.28 2.02 -2.17; O 123: 0.01 0.81 3.17; O 140: 1.75 2.18 -1.72; Zn 61: 1.87 -2.45 1.12; Ga 42: 2.35 0.55 -2.26; O 137: -3.20 -0.36 -0.94; Zn 53: 0.20 3.30 -1.20; O 141: -1.38 -2.28 -2.31; In 15: 3.34 0.66 0.95; In 5: 0.47 2.68 2.34; In 21: -3.30 -1.42 0.93; O 125: 2.43 2.37 1.78", "about_this_form": ["This form is a minimum in r²SCAN, but not in HSE06. Relaxing it in HSE06 in our DFT code led to another structure, with a move of 0.6 Å. All values here, HSE06's included, are at r²SCAN's structure.", "In r²SCAN this form's highest filled level lies 0.3 to 0.7 eV under the conduction edge. ", "The film doesn't go back once this defect is undone, so its changes include a lasting rearrangement."], "O": "atom 140", "is": "the most changed O within 4 Å", "neighbours_(and_how_many_O_each_metal_has)": "Ga at 1.82 Å (4 O), Ga at 1.86 Å (4 O), Zn at 1.98 Å (5 O)", "from_the_defect_Å": 3.28, "in_the_perfect_film": "Ga at 1.90 Å (4 O), Ga at 1.91 Å (4 O), Zn at 2.11 Å (5 O), In at 2.27 Å (5 O)", "moved_from_there_Å": 0.31, "initial-state_shift_in_r²SCAN_eV": -0.25, "of_which_the_change_from_the_perfect_film_eV": -0.61, "absorption_in_the_perfect_film": {"cross-section_in_Mb_at_every_0.5_eV_from_528_eV": {"r²SCAN, whole hole": "0.00 0.00 0.00 0.00 0.00 0.00 0.01 0.04 0.11 0.23 0.44 0.67 0.78 0.88 0.99 0.96 0.88 0.98 1.09 0.97 0.91 0.97 0.97 0.88 0.71 0.53 0.44 0.41 0.37 0.33 0.31 0.32 0.30 0.27 0.26 0.27 0.29 0.30 0.34 0.36 0.35", "r²SCAN, half a hole": "0.00 0.00 0.00 0.00 0.00 0.01 0.03 0.08 0.15 0.27 0.44 0.56 0.62 0.77 0.92 0.84 0.82 1.04 1.15 1.09 1.12 1.27 1.33 1.22 0.98 0.77 0.68 0.62 0.52 0.45 0.43 0.41 0.36 0.32 0.32 0.33 0.34 0.38 0.40 0.40 0.39", "LAK, whole hole": "0.00 0.00 0.00 0.00 0.00 0.00 0.01 0.05 0.13 0.28 0.51 0.69 0.73 0.82 0.94 0.92 0.87 0.96 0.99 0.93 0.93 0.97 0.94 0.83 0.66 0.50 0.41 0.37 0.36 0.33 0.32 0.32 0.30 0.26 0.25 0.27 0.29 0.31 0.34 0.35 0.34"}, "peaks_in_eV_(and_Mb)": {"r²SCAN, whole hole": "535.1 (1.00), 536.9 (1.09), 538.7 (0.98)", "r²SCAN, half a hole": "535.0 (0.92), 537.0 (1.15), 538.9 (1.33)", "LAK, whole hole": "535.2 (0.95), 536.8 (1.00), 538.5 (0.97)"}, "edge_eV": {"r²SCAN, whole hole": 532.55, "r²SCAN, half a hole": 532.45, "LAK, whole hole": 532.41}, "mean_energy_eV": {"r²SCAN, whole hole": 538.6, "r²SCAN, half a hole": 539.02, "LAK, whole hole": 538.59}}, "absorption_with_the_defect": {"cross-section_in_Mb_at_every_0.5_eV_from_528_eV": {"r²SCAN, whole hole": "0.00 0.00 0.00 0.00 0.00 0.01 0.03 0.06 0.11 0.20 0.30 0.39 0.59 0.96 1.18 1.10 0.99 1.01 0.98 0.97 0.93 0.85 0.79 0.71 0.56 0.47 0.46 0.47 0.46 0.41 0.40 0.38 0.33 0.33 0.35 0.32 0.31 0.35 0.38 0.37 0.35", "r²SCAN, half a hole": "0.00 0.00 0.00 0.00 0.01 0.02 0.05 0.09 0.14 0.19 0.23 0.29 0.50 0.77 0.90 0.92 1.00 1.07 1.07 1.09 1.14 1.16 1.13 0.99 0.79 0.69 0.67 0.67 0.59 0.53 0.50 0.43 0.42 0.46 0.42 0.38 0.40 0.44 0.44 0.41 0.40", "LAK, whole hole": "0.00 0.00 0.00 0.00 0.00 0.01 0.03 0.07 0.13 0.24 0.34 0.40 0.59 0.92 1.14 1.08 0.97 0.94 0.94 0.97 0.92 0.82 0.76 0.66 0.52 0.45 0.43 0.44 0.43 0.40 0.39 0.37 0.33 0.33 0.34 0.31 0.31 0.35 0.37 0.36 0.35"}, "peaks_in_eV_(and_Mb)": {"r²SCAN, whole hole": "535.1 (1.18)", "r²SCAN, half a hole": "538.3 (1.16), 544.5 (0.46), 546.7 (0.45)", "LAK, whole hole": "535.1 (1.15), 537.5 (0.97)"}, "edge_eV": {"r²SCAN, whole hole": 532.74, "r²SCAN, half a hole": 533.28, "LAK, whole hole": 532.56}, "mean_energy_eV": {"r²SCAN, whole hole": 538.86, "r²SCAN, half a hole": 539.34, "LAK, whole hole": 538.81}}, "change_from_the_perfect_film_eV": {"edge": {"r²SCAN, whole hole": 0.2, "r²SCAN, half a hole": 0.84, "LAK, whole hole": 0.14}, "mean energy": {"r²SCAN, whole hole": 0.26, "r²SCAN, half a hole": 0.32, "LAK, whole hole": 0.23}}, "run_times": ["r²SCAN ground state, with core levels and field gradients, in VASP, 2 runs (167 to 168 atoms): 670 to 680 s each on 16 vCPUs (AMD EPYC).", "r²SCAN single point with a core hole, and its absorption at that density, in VASP, 2 runs (167 to 168 atoms): 1,898 to 2,912 s each on 16 vCPUs (AMD EPYC, Intel Xeon).", "r²SCAN single point with half a core hole, and its absorption at that density, in VASP, 2 runs (167 to 168 atoms): 2,618 to 2,949 s each on 16 vCPUs (AMD EPYC, Intel Xeon).", "LAK single point with a core hole, and its absorption at that density, in VASP, 2 runs (167 to 168 atoms): 2,271 to 2,293 s each on 16 vCPUs (Intel Xeon).", "LAK ground state, with core levels and field gradients, in VASP, 2 runs (167 to 168 atoms): 874 to 944 s each on 16 vCPUs (AMD EPYC)."]}